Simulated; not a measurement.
{"formula": "Ba3Nb2O2(PO4)4", "space_group": "P-1", "property": "Bader charges", "method": {"name": "r²SCAN, with Bader's analysis of the density", "program": "our DFT code", "known_error": "In our tests on over 100 crystals, our DFT code's and VASP's mean charges of an element differed by 0.01 e in the median, and by about 0.3 e at most, in perchlorates, where our DFT code's match a calculation with all the electrons."}, "notes": ["Sites are numbered by element in the order of the structure's list, and are given only where an element's atoms differ by 0.05 e or more.", "A Bader charge is not an oxidation state: in a salt it's usually smaller, and in an alloy it also counts how the atoms share the space.", "Our own script averages the atoms' charges, and gives any maximum of the density on a bond between two like atoms of a non-metal or metalloid to those atoms.", "The remaining notes are on the crystal's structure and ground state.", "In a wide-gap oxide of Ti, V, Nb, Ta, Mo or W, the gap in r²SCAN is typically 0 to 15% below the measured edge of absorption, by our tests."], "structure": {"cell": {"a": 4.943, "b": 8.983, "c": 9.565, "alpha": 87.41, "beta": 79.98, "gamma": 78.93}, "sites": [["Ba", "1a", 0, 0, 0], ["Ba", "2i", 0.5062, 0.7704, 0.4067], ["Nb", "2i", 0.2336, 0.6162, 0.7714], ["P", "2i", 0.2038, 0.6306, 0.1395], ["P", "2i", 0.3191, 0.1231, 0.2793], ["O", "2i", 0.0344, 0.7525, 0.2405], ["O", "2i", 0.0465, 0.1871, 0.2169], ["O", "2i", 0.0656, 0.4901, 0.1394], ["O", "2i", 0.2492, 0.0674, 0.4304], ["O", "2i", 0.2318, 0.5688, 0.5957], ["O", "2i", 0.2561, 0.6919, 0.9877], ["O", "2i", 0.468, 0.2607, 0.2868], ["O", "2i", 0.4886, 0.5719, 0.1911], ["O", "2i", 0.4938, 0.0011, 0.1796]], "relaxed_in": "r²SCAN", "starting_structure": "a measured one from the Crystallography Open Database"}, "values": {"mean_charges_e": {"Ba": 1.71, "Nb": 2.9, "P": 3.88, "O": -1.47}, "charges_of_unlike_sites_e": {"O1": -1.57, "O2": -1.49, "O3": -1.46, "O4": -1.56, "O5": -1.05, "O6": -1.55, "O7": -1.48, "O8": -1.49, "O9": -1.57}, "mean_basin_volumes_Å3": {"Ba": 25.5, "Nb": 9.1, "P": 2.8, "O": 16.7}}, "ground_state": {"method": "r²SCAN", "program": "our DFT code", "energy_above_hull_meV_per_atom": 0, "magnetic_order": "none"}, "run_times": {"this_property": ["Our DFT code, r²SCAN single point with Bader charges (27 atoms, 96 k-points): 19 s on 16 vCPUs (AMD EPYC)."]}}